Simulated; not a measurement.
{"formula": "ScZrPdIn", "space_group": "P4mm", "property": "electric field gradients and quadrupole couplings", "method": {"name": "r²SCAN", "program": "our DFT code", "known_error": "In our tests on 74 crystals, 83 quadrupole couplings of various elements lay typically 10% from the measured ones, and within 25% four times in five, though small ones can be far off."}, "notes": ["The gradients are for atoms at rest. Vzz is the tensor's principal value of largest size. A coupling is the size of eQVzz/h, for the isotope's tabulated quadrupole moment Q (Stone, IAEA, INDC(NDS)-0833, 2021).", "Spin–orbit coupling is left out, which can move the gradients at and beside In. In our tests it moved some heavy elements' by next to nothing, and Bi's in Bi₂Se₃ by over half.", "The gradient at Pd is what is left of large parts that cancel. In our repeats of gradients over 0.3 × 10²¹ V/m² that passed our other checks, our DFT code's and VASP's sizes differed by over a quarter at 3 of 36 sites of Pd and 12 of 55 of Pt."], "caution": "Some of these results are doubtful; see the notes after them.", "structure": {"cell": {"a": 3.253, "c": 7.625}, "sites": [["Sc", "1a", 0, 0, 0], ["Zr", "1a", 0, 0, 0.4461], ["Pd", "1b", 0.5, 0.5, 0.2025], ["In", "1b", 0.5, 0.5, 0.7213]], "relaxed_in": "r²SCAN", "starting_structure": "a calculated one from the Alexandria database"}, "values": {"sites": {"Sc": {"Vzz_1e21_V_per_m2": 0.11, "asymmetry": 0.0, "isotope": "45Sc", "quadrupole_coupling_size_MHz": 0.574, "highest_NQR_line_MHz": 0.123}, "Zr": {"Vzz_1e21_V_per_m2": 1.26, "asymmetry": 0.0, "isotope": "91Zr", "quadrupole_coupling_size_MHz": 5.35, "highest_NQR_line_MHz": 1.6}, "Pd": {"Vzz_1e21_V_per_m2": 1.7, "asymmetry": 0.0, "isotope": "105Pd", "quadrupole_coupling_size_MHz": 27.1, "highest_NQR_line_MHz": 8.14}, "In": {"Vzz_1e21_V_per_m2": -10.3, "asymmetry": 0.0, "Vzz_axis": "along c", "isotope": "115In", "quadrupole_coupling_size_MHz": 193, "highest_NQR_line_MHz": 32.1}}}, "ground_state": {"method": "r²SCAN", "program": "our DFT code", "energy_above_hull_meV_per_atom": 71, "magnetic_order": "none"}, "notes_on_the_results": {"notes": ["By Löwdin's projections, In's p orbital along the axis of Vzz holds 1.01 electrons, and the two across it 0.77 each on average. These counts move charge from anions to cations, so they compare only between sites with like neighbours, and to about 0.03 electron. In our tests such counts followed large changes of a gradient, but not always those of about 10%.", "At Sc, Zr and Pd, a coarser mesh of k-points may change the gradient by up to a quarter, or by 0.04 × 10²¹ V/m² where it is small."]}, "run_times": {"this_property": ["Our DFT code, r²SCAN single point with electric field gradients (4 atoms, 12,500 k-points): 18 s on 16 vCPUs (AMD EPYC).", "Our DFT code, r²SCAN single point with electric field gradients (4 atoms, 4,732 k-points): 38 s on 4 vCPUs (AMD EPYC).", "Our DFT code, r²SCAN single point (4 atoms, 2,700 k-points): 35 s on 4 vCPUs (AMD EPYC).", "Together these used 9.7 vCPU-minutes."]}}